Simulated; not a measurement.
{"series": "Loss of an alkene from OEt in M(NMe2)3(OEt), in the gas", "what_changes": "the central atom, M", "about": "These values are gathered from the members' own records, and the series may have further members that aren't given here. A pair of members is compared in the methods that have both. The methods disagree on it if two put it in opposite orders, each by more than any stated margin, and it's otherwise too close to tell if one is within that margin. Signs are counted likewise. A percentage is null where the mean size is within the margin. Agreement between methods doesn't show that they're right.", "quantities": [{"quantity": "the reaction's enthalpy at 298 K, in kJ/mol", "methods_and_checks": ["Single points, in Gaussian bases, on PBE0-D3(BJ) structures, with shared vibrational and spin–orbit terms. CCSD(T) is in a triple-zeta basis, with MP2's correction to quadruple zeta. A member may never have been made. The check that follows covers only the members that are marked as within it. On 16 measured enthalpies of reductive elimination (of H2, CH4, SiH4 or a halogen, mostly from groups 13 and 14), ωB97M-V is off by a mean of 11 kJ/mol (3.7%), and passes the marks that were set beforehand."], "members": [{"member": "Ti(NMe2)3(OEt)", "ωB97M-V": 64.6, "PBE0-D3(BJ)": 79.5, "r²SCAN-D4": 72.6, "ωB97M(2)": 68.4, "CCSD(T)": 63.8}, {"member": "Zr(NMe2)3(OEt)", "ωB97M-V": 62.1, "PBE0-D3(BJ)": 77.4, "r²SCAN-D4": 70.1, "ωB97M(2)": 65.0, "CCSD(T)": 60.1}, {"member": "Hf(NMe2)3(OEt)", "ωB97M-V": 62.0, "PBE0-D3(BJ)": 76.4, "r²SCAN-D4": 69.1, "ωB97M(2)": 65.4, "CCSD(T)": 59.8}, {"member": "Si(NMe2)3(OEt)", "ωB97M-V": 60.8, "PBE0-D3(BJ)": 71.5, "r²SCAN-D4": 64.8, "ωB97M(2)": 60.9, "CCSD(T)": 55.3}], "agreement": {"margin": 4.0, "all methods": {"on_each_member's_sign": {"agree": 4, "disagree": 0}, "on_each_pair's_order": {"agree": 0, "disagree": 0, "too_close_to_tell": 6}}, "PBE0-D3(BJ) against ωB97M-V": {"on_each_member's_sign": {"agree": 4, "disagree": 0}, "on_each_pair's_order": {"agree": 0, "disagree": 0, "too_close_to_tell": 6}, "mean_difference": 13.8, "mean_absolute_difference_as_percent_of_the_mean_size": 22.2, "mean_absolute_difference_in_changes_between_members_as_percent_of_their_mean_size": null}, "r²SCAN-D4 against ωB97M-V": {"on_each_member's_sign": {"agree": 4, "disagree": 0}, "on_each_pair's_order": {"agree": 0, "disagree": 0, "too_close_to_tell": 6}, "mean_difference": 6.77, "mean_absolute_difference_as_percent_of_the_mean_size": 10.9, "mean_absolute_difference_in_changes_between_members_as_percent_of_their_mean_size": null}, "ωB97M(2) against ωB97M-V": {"on_each_member's_sign": {"agree": 4, "disagree": 0}, "on_each_pair's_order": {"agree": 0, "disagree": 0, "too_close_to_tell": 6}, "mean_difference": 2.55, "mean_absolute_difference_as_percent_of_the_mean_size": 4.1, "mean_absolute_difference_in_changes_between_members_as_percent_of_their_mean_size": null}, "CCSD(T) against ωB97M-V": {"on_each_member's_sign": {"agree": 4, "disagree": 0}, "on_each_pair's_order": {"agree": 0, "disagree": 0, "too_close_to_tell": 6}, "mean_difference": -2.62, "mean_absolute_difference_as_percent_of_the_mean_size": 4.2, "mean_absolute_difference_in_changes_between_members_as_percent_of_their_mean_size": null}}}, {"quantity": "the saddle point's enthalpy over the separate reactants at 298 K, in kJ/mol", "methods_and_checks": ["Single points, in Gaussian bases, on PBE0-D3(BJ) structures, with shared vibrational and spin–orbit terms. CCSD(T) is in a triple-zeta basis, with MP2's correction to quadruple zeta. A member may never have been made. The check that follows covers only the members that are marked as within it. A check on 9 measured activation energies (of β-hydride elimination from alkyls of B, Al and Ga, and of the decay of SiH4, Si2H6 and GeH4) missed its marks, as only 5 gave a saddle in PBE0. With ωB97M-V added for such saddles, 9 of the same cases give one, and ωB97M-V is off by a mean of 10 kJ/mol (6.3%), and most on Si2H6, whose saddle lies under its products. Its changes between like molecules are 83% off, and too few are clear for a verdict."], "members": [{"member": "Ti(NMe2)3(OEt)", "ωB97M-V": 271.8, "PBE0-D3(BJ)": 267.8, "r²SCAN-D4": 253.9, "ωB97M(2)": 271.1, "CCSD(T)": 273.0}, {"member": "Zr(NMe2)3(OEt)", "ωB97M-V": 276.8, "PBE0-D3(BJ)": 272.4, "r²SCAN-D4": 259.5, "ωB97M(2)": 277.1, "CCSD(T)": 278.5}, {"member": "Hf(NMe2)3(OEt)", "ωB97M-V": 276.9, "PBE0-D3(BJ)": 273.0, "r²SCAN-D4": 259.5, "ωB97M(2)": 276.6, "CCSD(T)": 280.2}, {"member": "Si(NMe2)3(OEt)", "ωB97M-V": 267.5, "PBE0-D3(BJ)": 263.6, "r²SCAN-D4": 248.6, "ωB97M(2)": 268.7, "CCSD(T)": 271.0}], "agreement": {"margin": 4.0, "all methods": {"on_each_member's_sign": {"agree": 4, "disagree": 0}, "on_each_pair's_order": {"agree": 4, "disagree": 0, "too_close_to_tell": 2}}, "PBE0-D3(BJ) against ωB97M-V": {"on_each_member's_sign": {"agree": 4, "disagree": 0}, "on_each_pair's_order": {"agree": 5, "disagree": 0, "too_close_to_tell": 1}, "mean_difference": -4.05, "mean_absolute_difference_as_percent_of_the_mean_size": 1.5, "mean_absolute_difference_in_changes_between_members_as_percent_of_their_mean_size": 4.8}, "r²SCAN-D4 against ωB97M-V": {"on_each_member's_sign": {"agree": 4, "disagree": 0}, "on_each_pair's_order": {"agree": 5, "disagree": 0, "too_close_to_tell": 1}, "mean_difference": -17.9, "mean_absolute_difference_as_percent_of_the_mean_size": 6.5, "mean_absolute_difference_in_changes_between_members_as_percent_of_their_mean_size": 16.0}, "ωB97M(2) against ωB97M-V": {"on_each_member's_sign": {"agree": 4, "disagree": 0}, "on_each_pair's_order": {"agree": 4, "disagree": 0, "too_close_to_tell": 2}, "mean_difference": 0.125, "mean_absolute_difference_as_percent_of_the_mean_size": 0.2, "mean_absolute_difference_in_changes_between_members_as_percent_of_their_mean_size": 19.0}, "CCSD(T) against ωB97M-V": {"on_each_member's_sign": {"agree": 4, "disagree": 0}, "on_each_pair's_order": {"agree": 4, "disagree": 0, "too_close_to_tell": 2}, "mean_difference": 2.42, "mean_absolute_difference_as_percent_of_the_mean_size": 0.9, "mean_absolute_difference_in_changes_between_members_as_percent_of_their_mean_size": 25.6}}}]}